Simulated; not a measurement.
{"formula": "BaCl2", "space_group": "Fm-3m", "property": "dielectric response", "method": {"name": "r²SCAN perturbation theory for the field, and r²SCAN+rVV10 finite displacements for the vibrations, at 0 K", "program": "dft", "known_error": "In our tests against measurements, in r²SCAN, electronic permittivities of main-group and closed-shell compounds were typically 4% too high (65 crystals), and static ones under 20 were 4% off (85, mostly measured at room temperature)."}, "notes": ["The indices and the reflectance, at normal incidence, hold well below the gap and above the vibrations, and the polarisability is by Clausius and Mossotti's relation.", "The listed frequencies are harmonic, at Γ and transverse, with each degenerate set given once. Stability away from Γ wasn't calculated.", "The remaining notes are on the crystal's structure and ground state.", "A real form can lie above another if it is made at high pressure or temperature. DFT can also misrank two forms, as r²SCAN puts rutile above anatase, and hcp Co above bcc.", "The gap of a halide in r²SCAN+rVV10 is typically 25 to 35% too narrow, by our tests."], "values": {"static_permittivity": 6.77, "electronic_permittivity": 2.8, "ionic_permittivity": 3.97, "refractive_index": 1.67, "principal_refractive_indices": [1.674, 1.674, 1.674], "birefringence": 0.0, "reflectance_below_the_gap": 0.064, "electronic_polarisability_Å3_per_formula_unit": 8.68, "static_permittivity_tensor": [[6.77, 0, 0], [0, 6.77, 0], [0, 0, 6.77]], "electronic_permittivity_tensor": [[2.8, 0, 0], [0, 2.8, 0], [0, 0, 2.8]], "born_charges_e": [{"site": "Ba", "mean": 2.59}, {"site": "Cl", "mean": -1.29}], "infrared_active_frequencies_cm-1": [135], "permittivity_that_each_adds": [3.97], "other_optical_frequencies_cm-1": [170], "highest_polar_longitudinal_frequency_cm-1": 210}, "measured": ["Measured on BaCl2 (monoclinic): refractive index 1.736 (at 589 nm).", "Measured on BaCl2 (α, Pnma): refractive index 1.73 (at 589 nm).", "Measured on BaCl2 (Pnma): static permittivity 9.81 (298 K).", "Measured on BaCl2 (Pnma): static permittivity 11.4 (293 K, anhydrous).", "Measured on BaCl2 (Pnma): static permittivity 11.4 (298 K, at 60 MHz)."], "structure": {"cell": {"a": 7.291}, "sites": [["Ba", "4a", 0, 0, 0], ["Cl", "8c", 0.25, 0.25, 0.25]], "relaxed_in": "r²SCAN+rVV10", "starting_structure": "a measured one from the Crystallography Open Database"}, "ground_state": {"method": "r²SCAN+rVV10", "program": "dft", "energy_above_hull_meV_per_atom": 15, "magnetic_order": "none"}, "notes_on_the_results": {"notes": ["The ions' part of the static permittivity comes from the vibration at 135 cm⁻¹, whose kinetic energy is 66% Cl and 34% Ba.", "The lowest optical vibration's kinetic energy is 66% Cl and 34% Ba, and the highest one's 100% Cl.", "The structure's symmetry forbids piezoelectricity.", "The remaining notes are on the crystal's structure and ground state.", "The crystal lies 15 meV per atom above another structure of this formula, a measured one (COD 1528836) in space group Pnma."]}, "run_times": {"this_property": ["r²SCAN+rVV10 finite-difference Γ-point phonons with their ground state (3 atoms, 5×5×5 k-mesh): 13 s on 4 vCPUs (AMD EPYC).", "r²SCAN DFPT permittivity and Born charges with their ground state (3 atoms, 5×5×5 k-mesh, further k-points of its own for the field's response): 9 s on 4 vCPUs (AMD EPYC).", "Together these used 88 vCPU-seconds."]}}